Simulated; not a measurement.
{"formula": "Ba2LaPt4Sn3", "space_group": "P-4m2", "property": "orbital make-up of the electronic states", "method": {"name": "r²SCAN, with Löwdin's projections of the states", "program": "our DFT code", "known_error": "In our tests on 61 crystals, our DFT code and VASP agreed within 0.05 eV on a centre and 1 point on a share nine times in ten, but another choice of orbitals often changes a share by 10 to 60% of itself, and typically moves a centre by 0.1 eV, or by 0.3 for an early metal's d and 0.7 for a metal's p."}, "notes": ["Our DFT code projects the states on free atoms' orbitals, made orthogonal by Löwdin's method, and our own script averages over energy, so counts and shares are approximate.", "A shell's centre is the mean energy of the middle 80% of its filled states, over all its element's atoms, and its marks are the means around their 10% and 90% points. Its count includes its share of the bonds, so a formally empty shell has one too.", "Energies are from the Fermi level, and states are counted down to −12 eV, or −17 for Ba 5p, La 5d, Sn 5s and Sn 5p. A shell may have gaps between its marks, so its centre is a mean and needn't be a level. Weight in a distant band can pull a mark far out, and the centre too.", "Densities of states are of both spins, and are converged to about 5%, except beside narrow peaks and in dips. Those at the Fermi level are averaged over about 0.1 eV, so beside a steep edge they take in its tail.", "The rest of the states lies in shells that aren't named, such as most elements' outer s, or in no orbital, as between the atoms. Most metals' empty p shells aren't projected on, so their neighbours' counts and shares take in part of that weight.", "The empty d shell of Ba is projected on for the shares, and not for the counts.", "The d shells of Ba and La are wide enough to take in part of the neighbours' states, so their weight in the filled states and at the Fermi level can be too high.", "The f shell of La is empty in the free atom, so its count is mixed in from other states, and its weight in the filled states and at the Fermi level depends much on the projection.", "These states are calculated without spin–orbit coupling, which would split Ba 5p, Pt 5d and Sn 5p."], "structure": {"cell": {"a": 4.819, "c": 11.045}, "sites": [["Ba", "2g", 0, 0.5, 0.2711], ["La", "1a", 0, 0, 0], ["Pt", "1c", 0.5, 0.5, 0.5], ["Pt", "1d", 0, 0, 0.5], ["Pt", "2g", 0, 0.5, 0.8574], ["Sn", "1b", 0.5, 0.5, 0], ["Sn", "2g", 0, 0.5, 0.6141]], "relaxed_in": "r²SCAN", "starting_structure": "a calculated one from the Alexandria database"}, "values": {"filled_shells": {"Ba 5p": {"electrons_per_atom": 5.9, "centre_eV": -13.7, "lower_mark_eV": -13.8, "upper_mark_eV": -13.2}, "La 5d": {"electrons_per_atom": 2.3, "centre_eV": -2.97, "lower_mark_eV": -6.2, "upper_mark_eV": -0.4}, "La 4f": {"electrons_per_atom": 0.2, "centre_eV": -2.43, "lower_mark_eV": -4.0, "upper_mark_eV": -0.4}, "Pt 5d": {"electrons_per_atom": 9.1, "centre_eV": -3.26, "lower_mark_eV": -4.4, "upper_mark_eV": -2.0}, "Sn 5s": {"electrons_per_atom": 1.5, "centre_eV": -7.63, "lower_mark_eV": -8.9, "upper_mark_eV": -2.3}, "Sn 5p": {"electrons_per_atom": 3.0, "centre_eV": -2.94, "lower_mark_eV": -5.2, "upper_mark_eV": -0.4}}, "states_at_the_fermi_level_per_eV_per_atom": 0.49, "mean_states_per_eV_per_atom_in_ranges_from_the_fermi_level": {"−1.5 to 0 eV": 0.51, "−0.3 to 0 eV": 0.53, "0 to 0.3 eV": 0.58, "0 to 1.5 eV": 0.52}, "shares_at_the_fermi_level_percent": {"Sn 5p": 32, "Ba 5d": 21, "Pt 5d": 18, "La 5d": 12, "Sn 5s": 2, "La 4f": 1, "the rest": 13}, "states_at_the_fermi_level_per_eV_per_atom_of_its_element": {"Ba 5d": 0.52, "La 5d": 0.58, "La 4f": 0.07, "Pt 5d": 0.23, "Sn 5s": 0.04, "Sn 5p": 0.52}}, "ground_state": {"method": "r²SCAN", "program": "our DFT code", "energy_above_hull_meV_per_atom": 77, "magnetic_order": "none"}, "notes_on_the_results": {"notes": ["Within 1.5 eV of the Fermi level the density of states, per eV and atom and averaged over about 0.1 eV, is highest (0.70) at −0.35 eV. Within 1.5 eV of the Fermi level it is lowest (0.19) at −1.45 eV."]}, "run_times": {"this_property": ["Our DFT code, r²SCAN single point with density of states, 2 runs (10 atoms, 256 k-points, 1,176-point k-mesh for the density of states): 33 to 36 s each on 16 vCPUs (AMD EPYC).", "Of these, the runs added for the analysis of the shells (methods run: r²SCAN) used 8.8 vCPU-minutes.", "Of these, the runs added for the analysis of the Fermi level (methods run: r²SCAN) used 9.6 vCPU-minutes.", "A calculation may also rest on runs that weren't added for it."]}}